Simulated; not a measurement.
{"formula": "Sr2Ir4Ge3As", "space_group": "P-4m2", "property": "orbital make-up of the electronic states", "method": {"name": "r²SCAN, with Löwdin's projections of the states", "program": "our DFT code", "known_error": "In our tests on 61 crystals, our DFT code and VASP agreed within 0.05 eV on a centre and 1 point on a share nine times in ten, but another choice of orbitals often changes a share by 10 to 60% of itself, and typically moves a centre by 0.1 eV, or by 0.3 for an early metal's d and 0.7 for a metal's p."}, "notes": ["Our DFT code projects the states on free atoms' orbitals, made orthogonal by Löwdin's method, and our own script averages over energy, so counts and shares are approximate.", "A shell's centre is the mean energy of the middle 80% of its filled states, over all its element's atoms, and its marks are the means around their 10% and 90% points. Its count includes its share of the bonds, so a formally empty shell has one too.", "Energies are from the Fermi level, and states are counted down to −12 eV, or −17 for Ge 4s, Ge 4p, As 4s and As 4p. A shell may have gaps between its marks, so its centre is a mean and needn't be a level. Weight in a distant band can pull a mark far out, and the centre too.", "Densities of states are of both spins, and are converged to about 5%, except beside narrow peaks and in dips. Those at the Fermi level are averaged over about 0.1 eV, so beside a steep edge they take in its tail.", "The rest of the states lies in shells that aren't named, such as most elements' outer s, or in no orbital, as between the atoms. Most metals' empty p shells aren't projected on, so their neighbours' counts and shares take in part of that weight.", "The empty d shell of Sr is projected on for the shares, and not for the counts.", "The d shell of Sr is wide enough to take in part of the neighbours' states, so its weight at the Fermi level can be too high.", "These states are calculated without spin–orbit coupling, which would split Ir 5d."], "structure": {"cell": {"a": 4.326, "c": 10.052}, "sites": [["Sr", "2g", 0, 0.5, 0.253], ["Ir", "1a", 0, 0, 0], ["Ir", "1b", 0.5, 0.5, 0], ["Ir", "2g", 0, 0.5, 0.6213], ["Ge", "1c", 0.5, 0.5, 0.5], ["Ge", "2g", 0, 0.5, 0.8725], ["As", "1d", 0, 0, 0.5]], "relaxed_in": "r²SCAN", "starting_structure": "a calculated one from the Alexandria database"}, "values": {"filled_shells": {"Ir 5d": {"electrons_per_atom": 8.2, "centre_eV": -2.96, "lower_mark_eV": -5.2, "upper_mark_eV": -1.3}, "Ge 4s": {"electrons_per_atom": 1.5, "centre_eV": -9.41, "lower_mark_eV": -10.6, "upper_mark_eV": -3.8}, "Ge 4p": {"electrons_per_atom": 2.9, "centre_eV": -3.94, "lower_mark_eV": -6.1, "upper_mark_eV": -0.9}, "As 4s": {"electrons_per_atom": 1.6, "centre_eV": -12.02, "lower_mark_eV": -13.1, "upper_mark_eV": -5.5}, "As 4p": {"electrons_per_atom": 3.5, "centre_eV": -4.5, "lower_mark_eV": -7.2, "upper_mark_eV": -0.7}}, "states_at_the_fermi_level_per_eV_per_atom": 0.43, "mean_states_per_eV_per_atom_in_ranges_from_the_fermi_level": {"−1.5 to 0 eV": 0.47, "−0.3 to 0 eV": 0.43, "0 to 0.3 eV": 0.45, "0 to 1.5 eV": 0.48}, "shares_at_the_fermi_level_percent": {"Ir 5d": 40, "Ge 4p": 19, "Sr 4d": 18, "As 4p": 12, "Ge 4s": 3, "As 4s": 1, "the rest": 8}, "states_at_the_fermi_level_per_eV_per_atom_of_its_element": {"Sr 4d": 0.38, "Ir 5d": 0.44, "Ge 4s": 0.042, "Ge 4p": 0.28, "As 4s": 0.024, "As 4p": 0.51}}, "ground_state": {"method": "r²SCAN", "program": "our DFT code", "energy_above_hull_meV_per_atom": 57, "magnetic_order": "none"}, "notes_on_the_results": {"notes": ["Within 1.5 eV of the Fermi level the density of states, per eV and atom and averaged over about 0.1 eV, is highest (0.62) at +0.85 eV. Within 1.5 eV of the Fermi level it is lowest (0.29) at +0.45 eV."]}, "run_times": {"this_property": ["Our DFT code, r²SCAN single point with density of states, 2 runs (10 atoms, 256 k-points, 1,575-point k-mesh for the density of states): 31 to 40 s each on 16 vCPUs (AMD EPYC).", "Of these, the runs added for the analysis of the shells (methods run: r²SCAN) used 8.3 vCPU-minutes.", "Of these, the runs added for the analysis of the Fermi level (methods run: r²SCAN) used 11 vCPU-minutes.", "A calculation may also rest on runs that weren't added for it."]}}